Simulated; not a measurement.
{"formula": "Sr5Sb3Br", "space_group": "P6_3/mcm", "property": "Mössbauer parameters", "of": {"nucleus": "121Sb"}, "method": {"name": "r²SCAN+rVV10", "program": "dft", "known_error": "In our tests its isomer shifts missed 16 measured ones by 0.5 mm/s on average, and its quadrupole couplings missed 83 measured ones of various elements, three of them Sb's, by 10% in the median."}, "notes": ["The parameters are for atoms at rest. Velocities are for the γ ray of 37.13 keV. The coupling is eQVzz, for the ground level's tabulated quadrupole moment Q of −543 mb (Stone, IAEA, INDC(NDS)-0833, 2021).", "The isomer shift is against InSb, from the density at the nucleus by a straight line that is fitted to the measured shifts of 16 sites. In our tests that line put InSb itself at +0.47 mm/s, and not at zero. How well it ranks similar crystals hasn't been tested.", "Spin–orbit coupling is left out, which can move the gradients at and beside Sb. In our tests it moved some heavy elements' by next to nothing, and Bi's in Bi₂Se₃ by over half.", "The remaining notes are on the crystal's structure and ground state.", "Without spin–orbit coupling, a narrow gap in r²SCAN+rVV10 of a compound of Sb, Te, Hg or Tl can be too wide as well as too narrow."], "values": {"sites": {"Sb": {"isomer_shift_mm_per_s": 1.39, "quadrupole_coupling_mm_per_s": 3.56, "Vzz_1e21_V_per_m2": -8.13, "asymmetry": 0.07, "Vzz_axis": "at right angles to c (towards a neighbouring Sr)"}}}, "structure": {"cell": {"a": 9.616, "c": 7.499}, "sites": [["Sr", "4d", "1/3", "2/3", 0], ["Sr", "6g", 0.2623, 0, 0.25], ["Sb", "6g", 0.6094, 0, 0.25], ["Br", "2b", 0, 0, 0]], "relaxed_in": "r²SCAN+rVV10", "starting_structure": "a guess, made by putting other elements into another crystal's structure, and relaxing or resizing it with learned potentials"}, "ground_state": {"method": "r²SCAN+rVV10", "program": "dft", "energy_above_hull_meV_per_atom": 0, "magnetic_order": "none"}, "notes_on_the_results": {"notes": ["By Löwdin's projections, Sb's valence shell holds 1.47 s and 4.01 p electrons, of which the p orbital along the axis of Vzz holds 1.37 electrons, and the two across it 1.32 each on average. These counts move charge from anions to cations, so they compare only between sites with like neighbours, and to about 0.03 electron. In our tests an imbalance of under 0.2 electron followed the gradient poorly. In a few test crystals an s electron was worth about −19 mm/s of shift, and a p electron +1."]}, "run_times": {"this_property": ["r²SCAN+rVV10 single point with electric field gradients (18 atoms, 80 k-points): 45 s on 4 vCPUs (Intel Xeon).", "r²SCAN+rVV10 single point (18 atoms, 80 k-points): 48 s on 4 vCPUs (Intel Xeon).", "Together these used 6.2 vCPU-minutes."]}}